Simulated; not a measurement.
{"formula": "PbBiO2Cl", "space_group": "Cmcm", "property": "lattice thermal conductivity", "of": {"temperature_K": 300}, "method": {"name": "the phonons' Boltzmann equation with three-phonon, four-phonon and isotope scattering, and wave-like tunnelling between branches, on forces from r²SCAN", "program": "The DFT code, phono3py 4.13 and FourPhonon 1.3, with our own scripts for the force constants", "known_error": "In our test of r²SCAN near 300 K on 44 crystals that are bonded in three dimensions, it lay typically 13% above single crystals' measured values and 50% above polycrystals', and one in ten was off by a factor of 2."}, "notes": ["The conductivity is a mean over directions, for the perfect lattice as it is at 0 K, whether or not that survives to this temperature.", "The force constants were fitted to the forces in 128 randomly displaced supercells, with Born charges found by perturbation theory with r²SCAN.", "The strongest bonds set the cubic forces' share, which says little of a loosely held atom.", "The carriers' medians are weighted by the heat that each mode carries, and that of the free path needn't be the product of the other two. These medians follow whichever modes still carry the heat, so more scattering can raise them.", "The carriers' speed along a direction is only its part that way, and the figures that name no direction are of the mean.", "Branches are counted from the lowest at each wavevector.", "The phonons' mesh has 990 wavevectors, and a listed mode's share of the heat is that of all its equivalent wavevectors together. The modes nearest Γ also stand for the longer waves that the mesh misses, so their shares, and those of the lowest frequencies, depend on the mesh.", "Tunnelling between branches is in the conductivity, and is left out of the shares of the heat and of the medians.", "Wavevectors q are in the reciprocal axes of the conventional cell. After ≡ comes the shortest equivalent one.", "The vibrations are calculated without spin–orbit coupling, which can shift them with such heavy atoms.", "The remaining notes are on the crystal's structure and ground state.", "With spin–orbit coupling a gap in r²SCAN is usually too narrow, so it needn't be nearer the real one than the gap without."], "values": {"conductivity_W_per_m_K": 2.7, "conductivity_by_axis_W_per_m_K": {"a": 3.5, "b": 0.83, "c": 3.7}, "isotopically_pure_conductivity_W_per_m_K": 2.7, "conductivity_in_100_nm_grains_W_per_m_K": 2.3, "conductivity_by_axis_within_one_100_nm_grain_W_per_m_K": {"a": 3.0, "b": 0.67, "c": 3.2}, "frequency_below_which_heat_is_carried_in_100_nm_grains_cm-1": {"50%": 52, "90%": 319}, "percent_of_heat_by_the_lowest_three_branches_in_100_nm_grains": 57, "lattice_thermal_diffusivity_mm2_per_s": 1.4, "isochoric_heat_capacity_MJ_per_m3_K": 1.87, "heat_carriers": {"median_free_path_nm": 12, "median_speed_km_per_s": 1.7, "median_lifetime_ps": 8.6, "percent_of_heat_capacity_that_carries_half_the_heat": 4.9}, "heat_carriers_along_the_best_direction": {"median_speed_km_per_s": 1.5, "median_lifetime_ps": 8.1, "percent_of_heat_capacity_that_carries_half_the_heat": 3.5}, "heat_carriers_along_the_worst_direction": {"median_speed_km_per_s": 1.1, "median_lifetime_ps": 13, "percent_of_heat_capacity_that_carries_half_the_heat": 0.54}, "frequency_below_which_heat_is_carried_cm-1": {"50%": 48, "90%": 305}, "percent_of_heat_by_frequency_cm-1": {"0 to 50": 54, "50 to 100": 23, "100 to 150": 3, "150 to 200": 1, "200 to 250": 2, "250 to 300": 6, "300 to 350": 6, "350 to 400": 3, "over 400": 3}, "percent_of_heat_by_branch": {"1": 16, "2": 24, "3": 23, "4": 6, "5": 4, "6": 1, "7 to 30": 26}, "modes_that_carry_the_most_heat": [{"branch": 3, "at": "q = (0, 0, 1/11)", "equivalent_wavevectors": 2, "frequency_cm-1": 22, "speed_km_per_s": 4.0, "lifetime_ps": 40, "percent_of_heat": 1.9}, {"branch": 3, "at": "q = (1/9, 0, 0)", "equivalent_wavevectors": 2, "frequency_cm-1": 25, "speed_km_per_s": 3.8, "lifetime_ps": 27, "percent_of_heat": 1.4}, {"branch": 2, "at": "q = (1/9, 0, 1/11)", "equivalent_wavevectors": 4, "frequency_cm-1": 21, "speed_km_per_s": 2.3, "lifetime_ps": 45, "percent_of_heat": 1.4}, {"branch": 2, "at": "q = (1/9, 1/5, 1/11)", "equivalent_wavevectors": 8, "frequency_cm-1": 22, "speed_km_per_s": 2.2, "lifetime_ps": 21, "percent_of_heat": 1.0}, {"branch": 3, "at": "q = (1/9, 0, 1/11)", "equivalent_wavevectors": 4, "frequency_cm-1": 30, "speed_km_per_s": 3.4, "lifetime_ps": 16, "percent_of_heat": 1.0}, {"branch": 3, "at": "q = (1/9, 1/5, 1/11)", "equivalent_wavevectors": 8, "frequency_cm-1": 31, "speed_km_per_s": 3.1, "lifetime_ps": 11, "percent_of_heat": 1.0}, {"branch": 3, "at": "q = (1/9, 1/5, 0)", "equivalent_wavevectors": 4, "frequency_cm-1": 27, "speed_km_per_s": 3.4, "lifetime_ps": 15, "percent_of_heat": 1.0}, {"branch": 3, "at": "q = (0, 1/5, 1/11)", "equivalent_wavevectors": 4, "frequency_cm-1": 24, "speed_km_per_s": 3.6, "lifetime_ps": 14, "percent_of_heat": 0.9}], "heat_capacity_weighted_anharmonic_linewidth_percent_of_frequency": 3.8, "cubic_forces_at_classical_thermal_displacements_percent_of_harmonic": 16, "four_phonon_percent_of_heat_carrying_phonons_scattering": 11, "tunnelling_percent_of_conductivity": 7}, "structure": {"cell": {"a": 5.649, "b": 12.501, "c": 5.592}, "sites": [["Pb", "4c", 0, 0.1064, 0.25], ["Bi", "4c", 0, 0.4118, 0.25], ["O", "8e", 0.2634, 0, 0], ["Cl", "4c", 0, 0.7549, 0.25]], "relaxed_in": "r²SCAN", "starting_structure": "a measured one from the Crystallography Open Database"}, "ground_state": {"method": "r²SCAN", "program": "dft", "energy_above_hull_meV_per_atom": 0, "magnetic_order": "none"}, "notes_on_the_results": {"notes": ["The conductivity would be 13% higher without four-phonon scattering, and 1% lower in the relaxation-time approximation.", "Our own correction for the longest sound waves, which phono3py's mesh samples poorly, gives 6% of the conductivity.", "The grains' walls are taken to scatter every phonon. The conductivity in grains includes 0.20 W/(m K) of tunnelling, which was calculated again with the walls' scattering added to the modes' widths. The values by axis within one grain include tunnelling.", "Tunnelling isn't calculated again for the mean values without four-phonon scattering and with one isotope of each element, but is held at 0.19 W/(m K).", "By the fitted force constants, the lowest optical mode at Γ is 69 cm⁻¹, moving the atoms mostly along a, with 99% of its kinetic energy on Pb; and the lowest mode of the waves that double the cell, at the zone-boundary point q = (1, 0, 0) ≡ (0, 1, 0), is 22 cm⁻¹, moving the atoms mostly along a, with 49% of its kinetic energy on Pb and 45% on Bi. Under 40 cm⁻¹ the fit can be off by tens of cm⁻¹, and can hide a weak instability. A mode can be low because its atoms are heavy, so these shares needn't show which atom is held most loosely.", "A separate calculation of its harmonic spectrum, by frozen waves, found no imaginary mode at its own wavevectors.", "The remaining notes are on the crystal's structure and ground state.", "Without spin–orbit coupling, a wide gap in r²SCAN of an oxide of Bi is typically within about 10% of the measured edge of absorption."]}, "run_times": {"this_property": ["Drawing of randomly displaced supercells: 1 s on 4 vCPUs (AMD EPYC).", "r²SCAN single point, 112 runs: from 9 s (30 atoms, 4 k-points) to 35 s (40 atoms, 2×2×2 k-mesh) on 4 vCPUs (AMD EPYC), summing to 35 min.", "r²SCAN single point, 20 runs: from 9 s (50 atoms, 6 k-points) to 16 s (50 atoms, 2×2×2 k-mesh) on 16 vCPUs (AMD EPYC), summing to 3.8 min.", "r²SCAN DFPT permittivity and Born charges with their ground state (10 atoms, 96 k-points, further k-points of its own for the field's response): 30 s on 16 vCPUs (Intel Xeon).", "phono3py and FourPhonon, phonon Boltzmann transport with three-phonon scattering and randomly sampled four-phonon processes, after a fit of force constants to given forces (10 atoms, 990 three-phonon q-points): 5.2 min on 16 vCPUs (AMD EPYC).", "Together these used 4.9 vCPU-hours."]}}